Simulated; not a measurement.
{"formula": "Li4FeTeO6", "space_group": "C2", "property": "electric field gradients and quadrupole couplings", "method": {"name": "r²SCAN+U (U = 2.5 eV on Fe)", "program": "dft", "known_error": "In our tests on 74 crystals, none a known magnet or with a U, 83 quadrupole couplings lay typically 10% from the measured ones, but small ones can be far off, and in four salts with nearly degenerate d orbitals Fe's Mössbauer splittings were mostly 1.6 to 3 times too large."}, "notes": ["The gradients are for atoms at rest. Vzz is the tensor's principal value of largest size. A coupling is the size of eQVzz/h, for the isotope's tabulated quadrupole moment Q (Stone, IAEA, INDC(NDS)-0833, 2021). A site's number counts its element's sites in the structure's order.", "Spin–orbit coupling is left out, which can move the gradients at and beside Te. In our tests it moved some heavy elements' by next to nothing, and Bi's in Bi₂Se₃ by over half.", "The gradients are those of the magnetic state, whose order, uneven filling of the orbitals or slight distortion can give a site a gradient or an asymmetry that the structure's symmetry forbids. Where it makes a site's atoms differ, the largest is given. An NQR line leaves out the hyperfine field of that order, which would split it.", "The remaining notes are on the crystal's structure and ground state.", "In our tests on oxides, the gap in r²SCAN with a U missed measured ones by 0.5 eV on average, and was about as often too wide as too narrow.", "r²SCAN+U can choose the wrong magnetic order, or give one to a crystal that really has none."], "caution": "Some of these results are doubtful; see the notes after them.", "structure": {"cell": {"a": 5.258, "b": 8.999, "c": 5.153, "beta": 111.04}, "sites": [["Li", "2a", 0, 0, 0], ["Li", "2a", 0, 0.3272, 0], ["Li", "2a", 0, 0.6628, 0], ["Li", "2b", 0, 0.1625, 0.5], ["Fe", "2b", 0, 0.4949, 0.5], ["Te", "2b", 0, 0.8308, 0.5], ["O", "4c", 0.2278, 0.8305, 0.278], ["O", "4c", 0.2258, 0.6768, 0.7358], ["O", "4c", 0.2309, 0.9808, 0.7383]], "relaxed_in": "r²SCAN+U (U = 2.5 eV on Fe)", "starting_structure": "a calculated one from the Open Quantum Materials Database"}, "values": {"sites": {"Li1": {"Vzz_1e21_V_per_m2": -0.078, "asymmetry": 0.82, "Vzz_axis": "towards a neighbouring O", "isotope": "7Li", "quadrupole_coupling_size_MHz": 0.076, "highest_NQR_line_MHz": 0.042}, "Li2": {"Vzz_1e21_V_per_m2": 0.191, "asymmetry": 0.09, "Vzz_axis": "at 84° to its shortest bond (to O)", "isotope": "7Li", "quadrupole_coupling_size_MHz": 0.184, "highest_NQR_line_MHz": 0.092}, "Li3": {"Vzz_1e21_V_per_m2": -0.082, "asymmetry": 0.32, "Vzz_axis": "towards a neighbouring O", "isotope": "7Li", "quadrupole_coupling_size_MHz": 0.08, "highest_NQR_line_MHz": 0.041}, "Li4": {"Vzz_1e21_V_per_m2": 0.049, "asymmetry": 0.1, "Vzz_axis": "towards a neighbouring O", "isotope": "7Li", "quadrupole_coupling_size_MHz": 0.048, "highest_NQR_line_MHz": 0.024}, "Fe": {"Vzz_1e21_V_per_m2": 17.3, "asymmetry": 0.33}, "Te": {"Vzz_1e21_V_per_m2": -1.16, "asymmetry": 0.28}, "O1": {"Vzz_1e21_V_per_m2": 9.98, "asymmetry": 0.3, "isotope": "17O", "quadrupole_coupling_size_MHz": 6.17, "highest_NQR_line_MHz": 1.82}, "O2": {"Vzz_1e21_V_per_m2": 9.68, "asymmetry": 0.34, "isotope": "17O", "quadrupole_coupling_size_MHz": 5.99, "highest_NQR_line_MHz": 1.76}, "O3": {"Vzz_1e21_V_per_m2": 10.0, "asymmetry": 0.29, "isotope": "17O", "quadrupole_coupling_size_MHz": 6.19, "highest_NQR_line_MHz": 1.83}}}, "ground_state": {"method": "r²SCAN+U", "program": "dft", "energy_above_hull_meV_per_atom": 31, "magnetic_order": "ferromagnetic", "kind_of_order_is_decided_in_this_method": false}, "notes_on_the_results": {"notes": ["Where the asymmetry is near 1, Vzz's sign and axis say little.", "The remaining notes are on the crystal's structure and ground state.", "The magnetic order is undecided, since the lowest states are too close to rank with confidence.", "The gap depends on the order: in r²SCAN+U and on the same k-points, another state, with opposed spins and no net moment, has a gap that is 0.10 eV wider.", "The electrons with a U may settle in several states, and this is the lowest that a search found in this cell."]}, "run_times": {"this_property": ["r²SCAN+U single point with electric field gradients (12 atoms, 392 k-points, spin-polarised): 51 s on 16 vCPUs (Intel Xeon)."]}}